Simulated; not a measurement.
{"material": "MgAg on Si(111)", "family": "metallic compounds on silicon and germanium", "design": {"semiconductor": "Si", "face": "(111)", "contact": "MgAg"}, "name": "MgAg on Si(111)", "semiconductor": "Si", "semiconductor_face": "(111)", "contact": "MgAg", "contact_structure": "relaxed from COD 1509456", "contact_space_group": "Pm-3m", "spin": "none, so any magnetic order is left out", "terminating_element": null, "segregated_element": null, "method": "Periodic cells of alternating semiconductor and contact, each with two interfaces and its own orientation of the contact, which takes the strain. The learned potential PET-MAD chose each cell's endings and arrangement. Our DFT code then relaxed all but the semiconductor's middle in r²SCAN (PAW, 480 eV). A barrier joins r²SCAN's Fermi level to the bulk's HSE06 band edges through the electrostatic potential in that middle, with spin–orbit coupling in the valence edge. It and the interface energy are means of the cell's two interfaces. The interface energy is against the bulk semiconductor and the strained contact, whose strain energy is the learned potential's, at the chemical potentials given, which are in the middle of any range that is left free, and against the pure element for any added atoms. That with no reservoir has each cell at the potentials that favour it least, of those that the two crystals allow. A relaxation has settled once its forces are under 0.12 eV/Å and the next step promises under 0.03 eV, or once they are under 0.35 eV/Å and two steps have gained under 0.03 eV.", "check_against_measurements": {"summary": "This method failed its comparison with measurements on such contacts. Against published barriers of 12 compound contacts on Si and Ge, half of them sputtered nitrides and most with one reading, it was 0.30 eV off (root mean square). The difference between two contacts was 0.36 eV off, which is worse than the 0.26 eV of predicting none, and had the right sign in only 7 of 18 pairs that differ by 0.2 eV or more. Three of the nitrides, including the worst miss, had an amorphous layer at the interface, which the calculation lacks, but it fails without them too. SiGe and interface energies are unchecked. So these values are this method's, and aren't known to be a real contact's.", "properties": {}}, "notes": ["every interface is clean and at 0 K; the search lets the outer 3 to 4 Å of each crystal mix, which for a reactive metal can take up most or all of the contact, as that may be only 11 Å thick", "the search is short and can miss the lowest arrangement, and the barriers have no image lowering or band bending", "the k-mesh is shifted to leave out the zone's centre, so states at a band's very edge aren't sampled; a negative barrier means that the Fermi level lies in the band, and its size is rough", "VASP supplied the band edges' small steps from the k-mesh to the true extrema, and the spin–orbit shift"], "electron_barrier_eV": 0.54, "hole_barrier_eV": 0.58, "hse06_band_gap_eV": 1.12, "interface_energy_J_per_m2": 0.66, "interface_energy_with_no_reservoir_J_per_m2": 0.75, "values_are": "means over the cells", "cells_without_a_result": 0, "barrier_standard_error_eV": 0.09, "barrier_standard_error_is": "from these cells' scatter", "chemical_potentials_against_the_elements_eV": {"Si": 0.0, "Mg": -0.21, "Ag": -0.21}, "cells": [{"contact_face": "(110)", "contact_strains_percent": [2.9, 0.9], "area_angstrom2": 64.1, "formula": "Ag23Mg25Si80", "electron_barrier_eV": 0.67, "hole_barrier_eV": 0.45, "interface_energy_J_per_m2": 0.55, "rough_electron_barriers_at_the_semiconductors_upper_and_lower_faces_from_the_field_in_its_middle_eV": [0.72, 0.61], "k_mesh": [4, 4, 1], "largest_force_eV_per_angstrom": 0.033, "relaxation_settled": true, "thickest_mixed_layer_angstrom": 0.0, "contact_atoms": 48, "contact_atoms_over_3.6_angstrom_from_the_semiconductors": 32, "structure_from_the_learned_potential": {"lattice_angstrom": [[0.0, 6.662, 0.0], [-9.616, -3.331, 0.0], [-0.473, 2.29, 39.082]], "species": ["Mg", "Mg", "Mg", "Mg", "Ag", "Ag", "Ag", "Ag", "Ag", "Ag", "Ag", "Mg", "Mg", "Mg", "Mg", "Mg", "Si", "Si", "Si", "Si", "Si", "Si", "Si", "Si", "Si", "Si", "Si", "Si", "Si", "Si", "Si", "Si", "Si", "Si", "Si", "Si", "Si", "Si", "Si", "Si", "Si", "Si", "Si", "Si", "Si", "Si", "Si", "Si", "Si", "Si", "Si", "Si", "Si", "Si", "Si", "Si", "Si", "Si", "Si", "Si", "Si", "Si", "Si", "Si", "Si", "Si", "Si", "Si", "Si", "Si", "Si", "Si", "Si", "Si", "Si", "Si", "Si", "Si", "Si", "Si", "Si", "Si", "Si", "Si", "Si", "Si", "Si", "Si", "Si", "Si", "Si", "Si", "Si", "Si", "Si", "Si", "Mg", "Mg", "Mg", "Mg", "Ag", "Ag", "Ag", "Ag", "Ag", "Ag", "Ag", "Ag", "Mg", "Mg", "Mg", "Mg", "Mg", "Ag", "Mg", "Ag", "Mg", "Ag", "Mg", "Ag", "Mg", "Ag", "Mg", "Ag", "Mg", "Ag", "Mg", "Ag"], "cartesian_positions_angstrom": [[-0.951, 3.862, -16.197], [-0.95, 0.533, -16.195], [-5.755, 3.817, -16.154], [-5.755, 0.581, -16.127], [-3.426, -1.128, -16.007], [-8.087, -1.129, -15.988], [-3.306, 2.193, -15.936], [-8.212, 2.192, -15.918], [-5.761, -1.159, -13.954], [-0.886, 2.202, -13.958], [-1.021, 5.527, -13.96], [-3.252, 3.906, -13.66], [-8.276, -2.756, -13.649], [-8.231, 0.481, -13.629], [-3.287, 0.486, -13.641], [-5.764, 2.256, -13.506], [-1.887, 5.551, -11.518], [-0.015, 2.22, -11.514], [-5.76, -1.124, -11.485], [-7.657, 2.22, -11.42], [-3.861, 2.22, -11.426], [-1.918, 3.339, -10.632], [-9.602, 3.338, -10.63], [-7.687, -0.024, -10.612], [-3.831, -0.025, -10.616], [-5.758, 3.345, -10.552], [-1.92, 3.334, -8.262], [-9.607, 3.333, -8.26], [-7.696, 0.004, -8.25], [-3.828, 0.0, -8.252], [-5.765, 3.33, -8.211], [-0.001, 4.446, -7.466], [-1.91, 1.116, -7.467], [-5.761, 1.101, -7.465], [-3.835, 4.442, -7.459], [-7.694, -2.217, -7.459], [-7.693, -2.221, -5.104], [-3.846, 4.442, -5.104], [-5.77, 1.11, -5.104], [0.0, 4.442, -5.104], [-1.923, 1.11, -5.104], [-5.77, -1.11, -4.318], [-1.923, 5.552, -4.318], [-3.846, 2.221, -4.318], [-7.693, 2.221, -4.318], [0.0, 2.221, -4.318], [-5.77, -1.11, -1.963], [-1.923, 5.552, -1.963], [-3.846, 2.221, -1.963], [-7.693, 2.221, -1.963], [0.0, 2.221, -1.963], [-3.846, 0.0, -1.178], [0.0, 6.662, -1.178], [-1.923, 3.331, -1.178], [-5.77, 3.331, -1.178], [-7.693, 0.0, -1.178], [-3.846, 0.0, 1.178], [0.0, 6.662, 1.178], [-1.923, 3.331, 1.178], [-5.77, 3.331, 1.178], [-7.693, 0.0, 1.178], [-1.923, 1.11, 1.963], [-7.693, -2.221, 1.963], [0.0, 4.442, 1.963], [-3.846, 4.442, 1.963], [-5.77, 1.11, 1.963], [-1.923, 1.11, 4.318], [-7.693, -2.221, 4.318], [0.0, 4.442, 4.318], [-3.846, 4.442, 4.318], [-5.77, 1.11, 4.318], [0.0, 2.221, 5.104], [-5.77, -1.11, 5.104], [-7.693, 2.221, 5.104], [-1.923, 5.552, 5.104], [-3.846, 2.221, 5.104], [-5.78, -1.113, 7.458], [-1.922, 5.549, 7.458], [-3.851, 2.222, 7.463], [-9.615, -1.121, 7.466], [-7.703, 2.209, 7.466], [-3.852, -0.005, 8.214], [-5.785, 3.327, 8.242], [-1.919, 3.327, 8.244], [-7.697, -0.007, 8.262], [-9.623, 3.324, 8.263], [-3.861, -0.012, 10.559], [-5.787, 3.355, 10.603], [-1.932, 3.357, 10.605], [-7.689, 0.008, 10.634], [-0.028, 0.01, 10.635], [-5.734, 1.121, 11.428], [-1.989, 1.12, 11.427], [-3.861, 4.454, 11.466], [-9.607, 1.118, 11.498], [-7.726, -2.214, 11.499], [-6.23, 2.828, 13.611], [-1.442, 2.828, 13.604], [-6.259, -0.513, 13.646], [-1.407, 6.149, 13.639], [-3.822, 1.133, 13.671], [-8.76, 1.145, 13.928], [-8.537, -2.182, 13.933], [-3.84, 4.496, 13.945], [-6.311, 1.166, 15.941], [-1.338, 1.166, 15.931], [-6.16, 4.473, 15.969], [-1.51, 4.474, 15.955], [-3.83, 2.743, 16.083], [-3.83, -0.441, 16.097], [-8.638, 2.811, 16.163], [-8.631, -0.51, 16.165], [-1.425, 2.816, 18.306], [-8.62, -2.177, 18.457], [-6.224, 2.806, 18.323], [-3.819, 1.156, 18.448], [-1.426, 6.154, 18.3], [-8.643, 1.154, 18.469], [-6.223, -0.499, 18.322], [-3.831, 4.483, 18.369], [-3.826, 2.84, 20.727], [-1.432, 1.154, 20.596], [-8.631, 2.828, 20.755], [-6.223, 1.16, 20.66], [-3.827, -0.531, 20.727], [-1.412, 4.486, 20.591], [-8.63, -0.521, 20.758], [-6.233, 4.482, 20.599]]}, "structure_relaxed_in_r2scan": {"lattice_angstrom": [[0.0, 6.662, 0.0], [-9.616, -3.331, 0.0], [-0.475, 2.322, 39.061]], "species": ["Mg", "Mg", "Mg", "Mg", "Ag", "Ag", "Ag", "Ag", "Ag", "Ag", "Ag", "Mg", "Mg", "Mg", "Mg", "Mg", "Si", "Si", "Si", "Si", "Si", "Si", "Si", "Si", "Si", "Si", "Si", "Si", "Si", "Si", "Si", "Si", "Si", "Si", "Si", "Si", "Si", "Si", "Si", "Si", "Si", "Si", "Si", "Si", "Si", "Si", "Si", "Si", "Si", "Si", "Si", "Si", "Si", "Si", "Si", "Si", "Si", "Si", "Si", "Si", "Si", "Si", "Si", "Si", "Si", "Si", "Si", "Si", "Si", "Si", "Si", "Si", "Si", "Si", "Si", "Si", "Si", "Si", "Si", "Si", "Si", "Si", "Si", "Si", "Si", "Si", "Si", "Si", "Si", "Si", "Si", "Si", "Si", "Si", "Si", "Si", "Mg", "Mg", "Mg", "Mg", "Ag", "Ag", "Ag", "Ag", "Ag", "Ag", "Ag", "Ag", "Mg", "Mg", "Mg", "Mg", "Mg", "Ag", "Mg", "Ag", "Mg", "Ag", "Mg", "Ag", "Mg", "Ag", "Mg", "Ag", "Mg", "Ag", "Mg", "Ag"], "cartesian_positions_angstrom": [[-0.96, 3.85, -16.172], [-0.938, 0.519, -16.17], [-5.763, 3.784, -16.113], [-5.744, 0.585, -16.08], [-3.435, -1.152, -16.012], [-8.069, -1.126, -16.004], [-3.287, 2.184, -15.961], [-8.237, 2.148, -15.932], [-5.746, -1.182, -13.935], [-0.865, 2.19, -13.941], [-1.029, 5.53, -13.932], [-3.252, 3.883, -13.669], [-8.256, -2.777, -13.666], [-8.204, 0.467, -13.621], [-3.307, 0.476, -13.643], [-5.76, 2.272, -13.486], [-1.908, 5.567, -11.492], [-0.014, 2.231, -11.494], [-5.772, -1.114, -11.461], [-7.676, 2.228, -11.419], [-3.86, 2.225, -11.426], [-1.921, 3.348, -10.634], [-9.616, 3.346, -10.627], [-7.694, -0.016, -10.606], [-3.844, -0.017, -10.608], [-5.767, 3.346, -10.558], [-1.925, 3.342, -8.265], [-9.609, 3.343, -8.26], [-7.702, 0.009, -8.246], [-3.835, 0.012, -8.247], [-5.764, 3.336, -8.215], [-0.005, 4.452, -7.466], [-1.913, 1.121, -7.467], [-5.768, 1.107, -7.462], [-3.838, 4.45, -7.46], [-7.693, -2.215, -7.459], [-7.693, -2.221, -5.104], [-3.846, 4.442, -5.104], [-5.77, 1.11, -5.104], [0.0, 4.442, -5.104], [-1.923, 1.11, -5.104], [-5.77, -1.11, -4.318], [-1.923, 5.552, -4.318], [-3.846, 2.221, -4.318], [-7.693, 2.221, -4.318], [0.0, 2.221, -4.318], [-5.77, -1.11, -1.963], [-1.923, 5.552, -1.963], [-3.846, 2.221, -1.963], [-7.693, 2.221, -1.963], [0.0, 2.221, -1.963], [-3.846, 0.0, -1.178], [0.0, 6.662, -1.178], [-1.923, 3.331, -1.178], [-5.77, 3.331, -1.178], [-7.693, 0.0, -1.178], [-3.846, 0.0, 1.178], [0.0, 6.662, 1.178], [-1.923, 3.331, 1.178], [-5.77, 3.331, 1.178], [-7.693, 0.0, 1.178], [-1.923, 1.11, 1.963], [-7.693, -2.221, 1.963], [0.0, 4.442, 1.963], [-3.846, 4.442, 1.963], [-5.77, 1.11, 1.963], [-1.923, 1.11, 4.318], [-7.693, -2.221, 4.318], [0.0, 4.442, 4.318], [-3.846, 4.442, 4.318], [-5.77, 1.11, 4.318], [0.0, 2.221, 5.104], [-5.77, -1.11, 5.104], [-7.693, 2.221, 5.104], [-1.923, 5.552, 5.104], [-3.846, 2.221, 5.104], [-5.777, -1.124, 7.458], [-1.922, 5.54, 7.458], [-3.849, 2.213, 7.463], [-9.609, -1.124, 7.467], [-7.704, 2.207, 7.467], [-3.85, -0.018, 8.218], [-5.78, 3.314, 8.244], [-1.916, 3.316, 8.242], [-7.688, -0.014, 8.264], [-9.625, 3.317, 8.262], [-3.85, -0.018, 10.563], [-5.775, 3.345, 10.604], [-1.922, 3.344, 10.601], [-7.684, -0.002, 10.632], [-0.014, 0.0, 10.631], [-5.73, 1.111, 11.424], [-1.969, 1.111, 11.418], [-3.846, 4.44, 11.451], [-9.604, 1.106, 11.478], [-7.709, -2.227, 11.477], [-6.226, 2.84, 13.604], [-1.464, 2.839, 13.584], [-6.273, -0.5, 13.65], [-1.425, 6.168, 13.651], [-3.848, 1.11, 13.658], [-8.774, 1.152, 13.914], [-8.538, -2.185, 13.912], [-3.854, 4.516, 13.939], [-6.327, 1.177, 15.959], [-1.304, 1.198, 15.936], [-6.151, 4.484, 15.979], [-1.541, 4.462, 15.965], [-3.842, 2.734, 16.063], [-3.827, -0.42, 16.084], [-8.653, 2.818, 16.146], [-8.617, -0.504, 16.151], [-1.423, 2.818, 18.315], [-8.606, -2.172, 18.416], [-6.228, 2.811, 18.334], [-3.822, 1.166, 18.438], [-1.435, 6.165, 18.3], [-8.652, 1.165, 18.441], [-6.226, -0.492, 18.335], [-3.835, 4.487, 18.31], [-3.825, 2.85, 20.701], [-1.433, 1.173, 20.622], [-8.641, 2.846, 20.72], [-6.226, 1.178, 20.724], [-3.827, -0.519, 20.699], [-1.416, 4.485, 20.609], [-8.622, -0.516, 20.737], [-6.233, 4.483, 20.603]]}}, {"contact_face": "(110)", "contact_strains_percent": [0.9, -3.9], "area_angstrom2": 89.7, "formula": "Ag36Mg36Si112", "electron_barrier_eV": 0.7, "hole_barrier_eV": 0.41, "interface_energy_J_per_m2": 0.6, "k_mesh": [4, 2, 1], "largest_force_eV_per_angstrom": 0.039, "relaxation_settled": true, "thickest_mixed_layer_angstrom": 0.0, "contact_atoms": 72, "contact_atoms_over_3.6_angstrom_from_the_semiconductors": 48, "structure_from_the_learned_potential": {"lattice_angstrom": [[0.0, 6.662, 0.0], [-13.463, -3.331, 0.0], [-5.486, -4.323, 39.219]], "species": ["Mg", "Mg", "Mg", "Mg", "Mg", "Mg", "Ag", "Ag", "Ag", "Ag", "Ag", "Ag", "Ag", "Ag", "Ag", "Ag", "Ag", "Ag", "Mg", "Mg", "Mg", "Mg", "Mg", "Mg", "Si", "Si", "Si", "Si", "Si", "Si", "Si", "Si", "Si", "Si", "Si", "Si", "Si", "Si", "Si", "Si", "Si", "Si", "Si", "Si", "Si", "Si", "Si", "Si", "Si", "Si", "Si", "Si", "Si", "Si", "Si", "Si", "Si", "Si", "Si", "Si", "Si", "Si", "Si", "Si", "Si", "Si", "Si", "Si", "Si", "Si", "Si", "Si", "Si", "Si", "Si", "Si", "Si", "Si", "Si", "Si", "Si", "Si", "Si", "Si", "Si", "Si", "Si", "Si", "Si", "Si", "Si", "Si", "Si", "Si", "Si", "Si", "Si", "Si", "Si", "Si", "Si", "Si", "Si", "Si", "Si", "Si", "Si", "Si", "Si", "Si", "Si", "Si", "Si", "Si", "Si", "Si", "Si", "Si", "Si", "Si", "Si", "Si", "Si", "Si", "Si", "Si", "Si", "Si", "Si", "Si", "Si", "Si", "Si", "Si", "Si", "Si", "Mg", "Mg", "Mg", "Mg", "Mg", "Mg", "Ag", "Ag", "Ag", "Ag", "Ag", "Ag", "Ag", "Ag", "Ag", "Ag", "Ag", "Ag", "Mg", "Mg", "Mg", "Mg", "Mg", "Mg", "Mg", "Ag", "Mg", "Ag", "Mg", "Ag", "Mg", "Ag", "Mg", "Ag", "Mg", "Ag", "Mg", "Ag", "Mg", "Ag", "Mg", "Ag", "Mg", "Ag", "Mg", "Ag", "Mg", "Ag"], "cartesian_positions_angstrom": [[-6.419, 0.512, -16.218], [-10.903, 3.846, -16.201], [-6.421, 3.815, -16.183], [-10.91, 0.48, -16.169], [-1.933, 3.774, -16.148], [-1.937, 0.546, -16.119], [-13.186, 2.173, -16.014], [-4.14, 5.498, -16.027], [-8.721, 2.162, -16.02], [-8.609, -1.163, -16.019], [-13.121, -1.181, -15.98], [-4.215, 2.158, -15.998], [-10.958, 2.21, -13.971], [-6.369, -1.118, -13.978], [-1.934, 5.452, -13.959], [-6.512, 2.107, -13.92], [-10.822, -1.223, -13.902], [-1.94, 2.219, -13.708], [-13.096, 0.508, -13.642], [-4.239, 3.838, -13.648], [-8.63, 3.833, -13.634], [-8.699, 0.5, -13.632], [-4.15, 0.481, -13.61], [-13.182, -2.852, -13.596], [-5.776, -1.128, -11.507], [-11.515, 2.203, -11.5], [-7.612, 2.201, -11.498], [-9.677, -1.132, -11.489], [-1.913, 5.53, -11.472], [-3.772, 2.203, -11.428], [-0.049, 2.202, -11.42], [-7.707, -0.027, -10.645], [-9.58, 3.301, -10.642], [-5.716, 3.321, -10.624], [-11.571, -0.01, -10.618], [-3.842, -0.03, -10.606], [-13.448, 3.3, -10.6], [-1.912, 3.341, -10.547], [-7.7, 0.002, -8.271], [-9.597, 3.332, -8.27], [-5.758, 3.338, -8.257], [-11.539, 0.003, -8.253], [-3.853, 0.007, -8.245], [-13.448, 3.337, -8.241], [-1.917, 3.339, -8.206], [-7.685, 4.447, -7.47], [-9.614, 1.115, -7.469], [-5.779, 1.118, -7.469], [-11.521, -2.217, -7.469], [-1.919, 1.109, -7.461], [-3.846, 4.449, -7.455], [-13.451, 1.116, -7.454], [-7.693, 4.442, -5.104], [-3.846, 4.442, -5.104], [-5.77, 1.11, -5.104], [0.0, 4.442, -5.104], [-1.923, 1.11, -5.104], [-9.616, 1.11, -5.104], [-11.539, -2.221, -5.104], [-5.77, -1.11, -4.318], [-1.923, 5.552, -4.318], [-3.846, 2.221, -4.318], [-11.539, 2.221, -4.318], [0.0, 2.221, -4.318], [-7.693, 2.221, -4.318], [-9.616, -1.11, -4.318], [-5.77, -1.11, -1.963], [-1.923, 5.552, -1.963], [-3.846, 2.221, -1.963], [-11.539, 2.221, -1.963], [0.0, 2.221, -1.963], [-7.693, 2.221, -1.963], [-9.616, -1.11, -1.963], [-3.846, 0.0, -1.178], [0.0, 6.662, -1.178], [-1.923, 3.331, -1.178], [-9.616, 3.331, -1.178], [-11.539, 0.0, -1.178], [-5.77, 3.331, -1.178], [-7.693, 0.0, -1.178], [-3.846, 0.0, 1.178], [0.0, 6.662, 1.178], [-1.923, 3.331, 1.178], [-9.616, 3.331, 1.178], [-11.539, 0.0, 1.178], [-5.77, 3.331, 1.178], [-7.693, 0.0, 1.178], [-1.923, 1.11, 1.963], [-11.539, -2.221, 1.963], [0.0, 4.442, 1.963], [-7.693, 4.442, 1.963], [-9.616, 1.11, 1.963], [-3.846, 4.442, 1.963], [-5.77, 1.11, 1.963], [-1.923, 1.11, 4.318], [-11.539, -2.221, 4.318], [0.0, 4.442, 4.318], [-7.693, 4.442, 4.318], [-9.616, 1.11, 4.318], [-3.846, 4.442, 4.318], [-5.77, 1.11, 4.318], [0.0, 2.221, 5.104], [-9.616, -1.11, 5.104], [-11.539, 2.221, 5.104], [-5.77, -1.11, 5.104], [-7.693, 2.221, 5.104], [-1.923, 5.552, 5.104], [-3.846, 2.221, 5.104], [-7.693, 2.217, 7.453], [-11.555, 2.22, 7.454], [-9.624, -1.111, 7.462], [-5.767, -1.116, 7.47], [-0.018, 2.218, 7.469], [-3.856, 2.214, 7.47], [-1.927, 5.546, 7.47], [-9.623, 3.322, 8.206], [-11.556, -0.0, 8.241], [-7.692, -0.003, 8.244], [-5.781, 3.325, 8.253], [-13.466, 3.329, 8.255], [-1.944, 3.328, 8.269], [-3.842, -0.004, 8.27], [-9.628, 3.319, 10.547], [-11.558, 0.029, 10.601], [-7.702, 0.027, 10.604], [-5.829, 3.338, 10.619], [-13.432, -3.322, 10.622], [-1.965, 3.355, 10.643], [-3.837, 0.025, 10.644], [-7.768, 4.457, 11.428], [-11.488, -2.204, 11.423], [-9.631, 1.129, 11.473], [-3.936, 4.456, 11.492], [-1.868, 1.126, 11.496], [-5.769, 1.126, 11.507], [-0.035, 4.455, 11.502], [-11.902, -0.48, 13.593], [-7.426, -0.478, 13.605], [-2.92, -0.5, 13.625], [-2.945, 2.83, 13.633], [-11.944, 2.821, 13.634], [-7.384, 2.82, 13.65], [-9.668, -2.187, 13.721], [-5.092, 4.526, 13.908], [-0.778, 1.19, 13.917], [-9.66, 1.185, 13.959], [-0.638, 4.477, 13.968], [-5.222, 1.144, 13.979], [-11.944, -2.15, 15.967], [-7.388, 4.504, 15.988], [-2.876, 4.503, 16.011], [-2.988, 1.162, 16.014], [-11.869, 1.156, 16.006], [-7.452, 1.162, 16.024], [-9.659, -0.548, 16.126], [-9.664, 2.882, 16.142], [-5.174, 2.848, 16.188], [-0.683, 6.176, 16.179], [-5.176, -0.517, 16.202], [-0.693, 2.818, 16.193], [-7.421, 2.829, 18.403], [-5.176, 1.17, 18.499], [-11.9, 2.835, 18.379], [-9.663, 1.166, 18.442], [-2.931, -0.496, 18.402], [-0.686, 4.502, 18.483], [-7.42, -0.494, 18.414], [-5.177, 4.497, 18.518], [-11.901, -0.499, 18.381], [-9.658, -2.159, 18.486], [-2.931, 2.831, 18.405], [-0.687, 1.166, 18.502], [-9.659, 2.829, 20.803], [-7.417, 1.173, 20.774], [-0.684, 6.163, 20.813], [-11.904, 1.163, 20.711], [-5.179, -0.498, 20.837], [-2.933, 4.507, 20.714], [-9.657, -0.493, 20.813], [-7.423, 4.493, 20.73], [-0.687, 2.837, 20.812], [-11.904, -2.155, 20.696], [-5.177, 2.833, 20.83], [-2.931, 1.162, 20.735]]}, "structure_relaxed_in_r2scan": {"lattice_angstrom": [[0.0, 6.662, 0.0], [-13.463, -3.331, 0.0], [-5.491, -4.328, 39.189]], "species": ["Mg", "Mg", "Mg", "Mg", "Mg", "Mg", "Ag", "Ag", "Ag", "Ag", "Ag", "Ag", "Ag", "Ag", "Ag", "Ag", "Ag", "Ag", "Mg", "Mg", "Mg", "Mg", "Mg", "Mg", "Si", "Si", "Si", "Si", "Si", "Si", "Si", "Si", "Si", "Si", "Si", "Si", "Si", "Si", "Si", "Si", "Si", "Si", "Si", "Si", "Si", "Si", "Si", "Si", "Si", "Si", "Si", "Si", "Si", "Si", "Si", "Si", "Si", "Si", "Si", "Si", "Si", "Si", "Si", "Si", "Si", "Si", "Si", "Si", "Si", "Si", "Si", "Si", "Si", "Si", "Si", "Si", "Si", "Si", "Si", "Si", "Si", "Si", "Si", "Si", "Si", "Si", "Si", "Si", "Si", "Si", "Si", "Si", "Si", "Si", "Si", "Si", "Si", "Si", "Si", "Si", "Si", "Si", "Si", "Si", "Si", "Si", "Si", "Si", "Si", "Si", "Si", "Si", "Si", "Si", "Si", "Si", "Si", "Si", "Si", "Si", "Si", "Si", "Si", "Si", "Si", "Si", "Si", "Si", "Si", "Si", "Si", "Si", "Si", "Si", "Si", "Si", "Mg", "Mg", "Mg", "Mg", "Mg", "Mg", "Ag", "Ag", "Ag", "Ag", "Ag", "Ag", "Ag", "Ag", "Ag", "Ag", "Ag", "Ag", "Mg", "Mg", "Mg", "Mg", "Mg", "Mg", "Mg", "Ag", "Mg", "Ag", "Mg", "Ag", "Mg", "Ag", "Mg", "Ag", "Mg", "Ag", "Mg", "Ag", "Mg", "Ag", "Mg", "Ag", "Mg", "Ag", "Mg", "Ag", "Mg", "Ag"], "cartesian_positions_angstrom": [[-6.42, 0.514, -16.199], [-10.896, 3.852, -16.188], [-6.42, 3.814, -16.165], [-10.91, 0.476, -16.15], [-1.935, 3.76, -16.125], [-1.93, 0.56, -16.098], [-13.19, 2.174, -16.008], [-4.133, 5.507, -16.017], [-8.729, 2.158, -16.018], [-8.597, -1.156, -16.006], [-13.108, -1.181, -15.995], [-4.226, 2.148, -16.025], [-10.973, 2.219, -13.954], [-6.356, -1.122, -13.962], [-1.936, 5.448, -13.949], [-6.508, 2.111, -13.902], [-10.819, -1.23, -13.887], [-1.938, 2.223, -13.697], [-13.094, 0.498, -13.635], [-4.234, 3.824, -13.651], [-8.626, 3.825, -13.623], [-8.702, 0.498, -13.616], [-4.152, 0.482, -13.6], [-13.188, -2.852, -13.585], [-5.784, -1.126, -11.486], [-11.53, 2.203, -11.478], [-7.639, 2.198, -11.475], [-9.674, -1.132, -11.467], [-1.923, 5.525, -11.457], [-3.791, 2.202, -11.416], [-0.047, 2.204, -11.406], [-7.714, -0.03, -10.636], [-9.595, 3.3, -10.636], [-5.736, 3.318, -10.622], [-11.569, -0.012, -10.61], [-3.851, -0.034, -10.605], [-13.46, 3.297, -10.598], [-1.922, 3.332, -10.548], [-7.703, 0.003, -8.266], [-9.602, 3.333, -8.266], [-5.759, 3.336, -8.258], [-11.544, 0.006, -8.25], [-3.853, 0.007, -8.244], [-13.452, 3.339, -8.24], [-1.921, 3.34, -8.208], [-7.686, 4.443, -7.47], [-9.618, 1.113, -7.468], [-5.78, 1.114, -7.469], [-11.524, -2.217, -7.467], [-1.922, 1.109, -7.46], [-3.848, 4.448, -7.454], [-13.456, 1.117, -7.453], [-7.693, 4.442, -5.104], [-3.846, 4.442, -5.104], [-5.77, 1.11, -5.104], [0.0, 4.442, -5.104], [-1.923, 1.11, -5.104], [-9.616, 1.11, -5.104], [-11.539, -2.221, -5.104], [-5.77, -1.11, -4.318], [-1.923, 5.552, -4.318], [-3.846, 2.221, -4.318], [-11.539, 2.221, -4.318], [0.0, 2.221, -4.318], [-7.693, 2.221, -4.318], [-9.616, -1.11, -4.318], [-5.77, -1.11, -1.963], [-1.923, 5.552, -1.963], [-3.846, 2.221, -1.963], [-11.539, 2.221, -1.963], [0.0, 2.221, -1.963], [-7.693, 2.221, -1.963], [-9.616, -1.11, -1.963], [-3.846, 0.0, -1.178], [0.0, 6.662, -1.178], [-1.923, 3.331, -1.178], [-9.616, 3.331, -1.178], [-11.539, 0.0, -1.178], [-5.77, 3.331, -1.178], [-7.693, 0.0, -1.178], [-3.846, 0.0, 1.178], [0.0, 6.662, 1.178], [-1.923, 3.331, 1.178], [-9.616, 3.331, 1.178], [-11.539, 0.0, 1.178], [-5.77, 3.331, 1.178], [-7.693, 0.0, 1.178], [-1.923, 1.11, 1.963], [-11.539, -2.221, 1.963], [0.0, 4.442, 1.963], [-7.693, 4.442, 1.963], [-9.616, 1.11, 1.963], [-3.846, 4.442, 1.963], [-5.77, 1.11, 1.963], [-1.923, 1.11, 4.318], [-11.539, -2.221, 4.318], [0.0, 4.442, 4.318], [-7.693, 4.442, 4.318], [-9.616, 1.11, 4.318], [-3.846, 4.442, 4.318], [-5.77, 1.11, 4.318], [0.0, 2.221, 5.104], [-9.616, -1.11, 5.104], [-11.539, 2.221, 5.104], [-5.77, -1.11, 5.104], [-7.693, 2.221, 5.104], [-1.923, 5.552, 5.104], [-3.846, 2.221, 5.104], [-7.692, 2.215, 7.454], [-11.548, 2.215, 7.453], [-9.621, -1.112, 7.461], [-5.764, -1.113, 7.468], [-0.016, 2.218, 7.468], [-3.856, 2.217, 7.469], [-1.922, 5.547, 7.468], [-9.62, 3.32, 8.21], [-11.551, -0.007, 8.242], [-7.691, -0.007, 8.243], [-5.78, 3.326, 8.254], [-13.46, 3.326, 8.253], [-1.941, 3.326, 8.267], [-3.838, -0.005, 8.265], [-9.618, 3.33, 10.551], [-11.547, 0.033, 10.601], [-7.693, 0.033, 10.603], [-5.806, 3.341, 10.615], [-13.435, -3.319, 10.613], [-1.949, 3.358, 10.638], [-3.831, 0.029, 10.635], [-7.745, 4.459, 11.414], [-11.492, -2.204, 11.409], [-9.62, 1.135, 11.458], [-3.907, 4.462, 11.472], [-1.872, 1.128, 11.471], [-5.761, 1.126, 11.484], [-0.016, 4.458, 11.48], [-11.89, -0.479, 13.586], [-7.423, -0.483, 13.599], [-2.912, -0.495, 13.615], [-2.946, 2.836, 13.625], [-11.944, 2.83, 13.632], [-7.384, 2.838, 13.655], [-9.67, -2.19, 13.707], [-5.088, 4.523, 13.893], [-0.777, 1.201, 13.898], [-9.653, 1.191, 13.952], [-0.62, 4.467, 13.953], [-5.235, 1.147, 13.964], [-11.954, -2.152, 15.992], [-7.374, 4.513, 16.026], [-2.864, 4.506, 16.019], [-2.997, 1.156, 16.007], [-11.862, 1.157, 16.009], [-7.456, 1.154, 16.021], [-9.665, -0.56, 16.111], [-9.659, 2.899, 16.124], [-5.174, 2.852, 16.174], [-0.684, 6.183, 16.165], [-5.174, -0.518, 16.19], [-0.697, 2.814, 16.186], [-7.421, 2.829, 18.422], [-5.17, 1.17, 18.462], [-11.902, 2.839, 18.393], [-9.67, 1.167, 18.384], [-2.933, -0.496, 18.412], [-0.697, 4.503, 18.452], [-7.423, -0.496, 18.433], [-5.184, 4.497, 18.494], [-11.905, -0.505, 18.402], [-9.653, -2.16, 18.474], [-2.932, 2.828, 18.42], [-0.678, 1.164, 18.486], [-9.66, 2.83, 20.762], [-7.413, 1.169, 20.811], [-0.687, 6.162, 20.782], [-11.914, 1.161, 20.726], [-5.181, -0.503, 20.8], [-2.943, 4.506, 20.707], [-9.661, -0.494, 20.771], [-7.429, 4.492, 20.723], [-0.689, 2.839, 20.775], [-11.898, -2.158, 20.7], [-5.177, 2.839, 20.788], [-2.923, 1.16, 20.747]]}}, {"contact_face": "(100)", "contact_strains_percent": [0.9, -2.9], "area_angstrom2": 64.1, "formula": "Ag24Mg30Si80", "electron_barrier_eV": 0.39, "hole_barrier_eV": 0.73, "interface_energy_J_per_m2": 0.76, "k_mesh": [4, 4, 1], "largest_force_eV_per_angstrom": 0.045, "relaxation_settled": true, "thickest_mixed_layer_angstrom": 0.0, "contact_atoms": 54, "contact_atoms_over_3.6_angstrom_from_the_semiconductors": 42, "structure_from_the_learned_potential": {"lattice_angstrom": [[0.0, 6.662, 0.0], [-9.616, -3.331, 0.0], [-2.666, -3.803, 40.69]], "species": ["Ag", "Ag", "Ag", "Ag", "Ag", "Ag", "Mg", "Mg", "Mg", "Mg", "Mg", "Mg", "Si", "Si", "Si", "Si", "Si", "Si", "Si", "Si", "Si", "Si", "Si", "Si", "Si", "Si", "Si", "Si", "Si", "Si", "Si", "Si", "Si", "Si", "Si", "Si", "Si", "Si", "Si", "Si", "Si", "Si", "Si", "Si", "Si", "Si", "Si", "Si", "Si", "Si", "Si", "Si", "Si", "Si", "Si", "Si", "Si", "Si", "Si", "Si", "Si", "Si", "Si", "Si", "Si", "Si", "Si", "Si", "Si", "Si", "Si", "Si", "Si", "Si", "Si", "Si", "Si", "Si", "Si", "Si", "Si", "Si", "Si", "Si", "Si", "Si", "Si", "Si", "Si", "Si", "Si", "Si", "Mg", "Mg", "Mg", "Mg", "Mg", "Mg", "Ag", "Ag", "Ag", "Ag", "Ag", "Ag", "Mg", "Mg", "Mg", "Mg", "Mg", "Mg", "Ag", "Ag", "Ag", "Ag", "Ag", "Ag", "Mg", "Mg", "Mg", "Mg", "Mg", "Mg", "Ag", "Ag", "Ag", "Ag", "Ag", "Ag", "Mg", "Mg", "Mg", "Mg", "Mg", "Mg"], "cartesian_positions_angstrom": [[-9.445, 1.814, -15.378], [-6.209, 1.833, -15.376], [-3.066, 5.2, -15.371], [-2.985, 1.9, -15.345], [-6.265, -1.402, -15.322], [-9.425, -1.382, -15.289], [-7.848, 3.494, -13.761], [-1.39, 0.196, -13.73], [-4.682, 3.571, -13.686], [-4.577, 0.271, -13.622], [-1.47, 3.627, -13.576], [-7.819, 0.29, -13.542], [-9.6, -1.146, -11.561], [-5.776, -1.142, -11.532], [-3.818, 2.192, -11.484], [-1.926, 5.528, -11.439], [-7.679, 2.198, -11.415], [-7.691, -0.044, -10.612], [-1.891, 3.29, -10.612], [-3.861, -0.034, -10.609], [-5.741, 3.304, -10.612], [-9.613, 3.308, -10.608], [-7.69, -0.008, -8.244], [-1.91, 3.328, -8.246], [-3.849, 0.005, -8.245], [-9.612, 3.346, -8.248], [-5.756, 3.342, -8.249], [-9.609, 1.119, -7.469], [-5.768, 1.118, -7.467], [-3.836, 4.445, -7.464], [-1.92, 1.111, -7.46], [-7.685, -2.223, -7.458], [-7.693, -2.221, -5.104], [-3.846, 4.442, -5.104], [-5.77, 1.11, -5.104], [0.0, 4.442, -5.104], [-1.923, 1.11, -5.104], [-5.77, -1.11, -4.318], [-1.923, 5.552, -4.318], [-3.846, 2.221, -4.318], [-7.693, 2.221, -4.318], [0.0, 2.221, -4.318], [-5.77, -1.11, -1.963], [-1.923, 5.552, -1.963], [-3.846, 2.221, -1.963], [-7.693, 2.221, -1.963], [0.0, 2.221, -1.963], [-3.846, 0.0, -1.178], [0.0, 6.662, -1.178], [-1.923, 3.331, -1.178], [-5.77, 3.331, -1.178], [-7.693, 0.0, -1.178], [-3.846, 0.0, 1.178], [0.0, 6.662, 1.178], [-1.923, 3.331, 1.178], [-5.77, 3.331, 1.178], [-7.693, 0.0, 1.178], [-1.923, 1.11, 1.963], [-7.693, -2.221, 1.963], [0.0, 4.442, 1.963], [-3.846, 4.442, 1.963], [-5.77, 1.11, 1.963], [-1.923, 1.11, 4.318], [-7.693, -2.221, 4.318], [0.0, 4.442, 4.318], [-3.846, 4.442, 4.318], [-5.77, 1.11, 4.318], [0.0, 2.221, 5.104], [-5.77, -1.11, 5.104], [-7.693, 2.221, 5.104], [-1.923, 5.552, 5.104], [-3.846, 2.221, 5.104], [-3.85, 2.222, 7.459], [-7.702, 2.22, 7.46], [-9.618, -1.116, 7.465], [-1.935, 5.545, 7.468], [-5.775, -1.12, 7.47], [-0.015, 6.655, 8.244], [-3.857, 0.006, 8.245], [-1.922, 3.32, 8.246], [-5.778, 3.314, 8.246], [-7.693, 0.003, 8.244], [-5.788, 3.353, 10.606], [-1.917, 3.359, 10.609], [-0.038, 0.033, 10.608], [-7.688, 0.041, 10.612], [-3.873, 0.044, 10.614], [-3.856, 4.461, 11.418], [-7.718, -2.201, 11.431], [-9.614, 1.137, 11.492], [-1.955, 1.138, 11.523], [-5.783, 1.143, 11.566], [-4.067, -0.324, 13.551], [-7.33, -0.329, 13.565], [-0.836, 6.357, 13.632], [-0.932, 3.046, 13.66], [-7.264, 3.105, 13.728], [-4.106, 3.124, 13.745], [-5.684, 1.344, 15.287], [-2.521, 1.372, 15.326], [-8.854, 1.384, 15.336], [-8.935, -1.904, 15.366], [-2.457, 4.773, 15.373], [-5.697, -1.859, 15.375], [-7.279, 3.07, 16.994], [-0.868, -0.257, 17.011], [-4.085, -0.251, 17.024], [-7.298, -0.252, 17.022], [-0.897, 3.074, 17.006], [-4.098, 3.068, 16.992], [-5.692, 1.415, 18.693], [-8.89, 1.411, 18.676], [-2.484, 4.736, 18.661], [-5.692, -1.927, 18.662], [-8.9, -1.924, 18.665], [-2.494, 1.413, 18.681], [-7.296, 3.08, 20.346], [-0.884, -0.253, 20.341], [-4.087, -0.259, 20.345], [-7.291, -0.265, 20.346], [-0.88, 3.068, 20.341], [-4.089, 3.074, 20.345], [-5.697, 1.409, 22.02], [-8.903, 1.402, 22.001], [-2.482, 4.731, 21.992], [-5.685, -1.926, 22.011], [-8.898, -1.92, 22.023], [-2.488, 1.413, 22.024], [-7.281, 3.072, 23.675], [-0.882, -0.266, 23.663], [-4.095, -0.264, 23.668], [-7.312, -0.259, 23.685], [-0.89, 3.08, 23.699], [-4.071, 3.078, 23.695]]}, "structure_relaxed_in_r2scan": {"lattice_angstrom": [[0.0, 6.662, 0.0], [-9.616, -3.331, 0.0], [-2.692, -3.843, 40.565]], "species": ["Ag", "Ag", "Ag", "Ag", "Ag", "Ag", "Mg", "Mg", "Mg", "Mg", "Mg", "Mg", "Si", "Si", "Si", "Si", "Si", "Si", "Si", "Si", "Si", "Si", "Si", "Si", "Si", "Si", "Si", "Si", "Si", "Si", "Si", "Si", "Si", "Si", "Si", "Si", "Si", "Si", "Si", "Si", "Si", "Si", "Si", "Si", "Si", "Si", "Si", "Si", "Si", "Si", "Si", "Si", "Si", "Si", "Si", "Si", "Si", "Si", "Si", "Si", "Si", "Si", "Si", "Si", "Si", "Si", "Si", "Si", "Si", "Si", "Si", "Si", "Si", "Si", "Si", "Si", "Si", "Si", "Si", "Si", "Si", "Si", "Si", "Si", "Si", "Si", "Si", "Si", "Si", "Si", "Si", "Si", "Mg", "Mg", "Mg", "Mg", "Mg", "Mg", "Ag", "Ag", "Ag", "Ag", "Ag", "Ag", "Mg", "Mg", "Mg", "Mg", "Mg", "Mg", "Ag", "Ag", "Ag", "Ag", "Ag", "Ag", "Mg", "Mg", "Mg", "Mg", "Mg", "Mg", "Ag", "Ag", "Ag", "Ag", "Ag", "Ag", "Mg", "Mg", "Mg", "Mg", "Mg", "Mg"], "cartesian_positions_angstrom": [[-9.436, 1.83, -15.366], [-6.19, 1.857, -15.36], [-3.063, 5.208, -15.33], [-2.96, 1.926, -15.305], [-6.255, -1.385, -15.257], [-9.406, -1.36, -15.224], [-7.838, 3.472, -13.738], [-1.368, 0.182, -13.704], [-4.677, 3.567, -13.661], [-4.561, 0.291, -13.601], [-1.456, 3.656, -13.56], [-7.808, 0.322, -13.526], [-9.625, -1.164, -11.536], [-5.784, -1.159, -11.506], [-3.854, 2.172, -11.454], [-1.937, 5.514, -11.416], [-7.702, 2.183, -11.388], [-7.705, -0.063, -10.62], [-1.92, 3.273, -10.619], [-3.868, -0.052, -10.608], [-5.767, 3.287, -10.605], [-9.628, 3.292, -10.601], [-7.695, -0.01, -8.25], [-1.92, 3.326, -8.251], [-3.85, 0.001, -8.245], [-9.617, 3.346, -8.243], [-5.766, 3.342, -8.245], [-9.614, 1.113, -7.474], [-5.772, 1.112, -7.471], [-3.841, 4.44, -7.465], [-1.925, 1.108, -7.461], [-7.69, -2.225, -7.457], [-7.693, -2.221, -5.104], [-3.846, 4.442, -5.104], [-5.77, 1.11, -5.104], [0.0, 4.442, -5.104], [-1.923, 1.11, -5.104], [-5.77, -1.11, -4.318], [-1.923, 5.552, -4.318], [-3.846, 2.221, -4.318], [-7.693, 2.221, -4.318], [0.0, 2.221, -4.318], [-5.77, -1.11, -1.963], [-1.923, 5.552, -1.963], [-3.846, 2.221, -1.963], [-7.693, 2.221, -1.963], [0.0, 2.221, -1.963], [-3.846, 0.0, -1.178], [0.0, 6.662, -1.178], [-1.923, 3.331, -1.178], [-5.77, 3.331, -1.178], [-7.693, 0.0, -1.178], [-3.846, 0.0, 1.178], [0.0, 6.662, 1.178], [-1.923, 3.331, 1.178], [-5.77, 3.331, 1.178], [-7.693, 0.0, 1.178], [-1.923, 1.11, 1.963], [-7.693, -2.221, 1.963], [0.0, 4.442, 1.963], [-3.846, 4.442, 1.963], [-5.77, 1.11, 1.963], [-1.923, 1.11, 4.318], [-7.693, -2.221, 4.318], [0.0, 4.442, 4.318], [-3.846, 4.442, 4.318], [-5.77, 1.11, 4.318], [0.0, 2.221, 5.104], [-5.77, -1.11, 5.104], [-7.693, 2.221, 5.104], [-1.923, 5.552, 5.104], [-3.846, 2.221, 5.104], [-3.848, 2.219, 7.461], [-7.698, 2.22, 7.463], [-9.615, -1.115, 7.47], [-1.929, 5.546, 7.473], [-5.772, -1.117, 7.479], [-0.006, 6.652, 8.255], [-3.849, 0.004, 8.26], [-1.923, 3.317, 8.252], [-5.772, 3.311, 8.252], [-7.692, 0.003, 8.258], [-5.769, 3.357, 10.614], [-1.908, 3.366, 10.614], [-0.009, 0.034, 10.622], [-7.678, 0.046, 10.631], [-3.846, 0.048, 10.636], [-3.839, 4.463, 11.412], [-7.69, -2.194, 11.423], [-9.606, 1.14, 11.486], [-1.917, 1.15, 11.51], [-5.76, 1.149, 11.555], [-4.073, -0.347, 13.563], [-7.333, -0.339, 13.577], [-0.835, 6.357, 13.644], [-0.947, 3.058, 13.67], [-7.264, 3.142, 13.744], [-4.116, 3.162, 13.759], [-5.692, 1.342, 15.262], [-2.538, 1.362, 15.312], [-8.854, 1.391, 15.328], [-8.95, -1.905, 15.38], [-2.454, 4.786, 15.386], [-5.703, -1.855, 15.407], [-7.288, 3.067, 16.989], [-0.88, -0.26, 17.01], [-4.095, -0.253, 17.022], [-7.307, -0.252, 17.015], [-0.901, 3.076, 16.998], [-4.099, 3.069, 16.984], [-5.697, 1.423, 18.668], [-8.894, 1.413, 18.653], [-2.49, 4.728, 18.639], [-5.7, -1.938, 18.637], [-8.908, -1.93, 18.637], [-2.502, 1.417, 18.655], [-7.306, 3.075, 20.32], [-0.892, -0.258, 20.31], [-4.096, -0.265, 20.316], [-7.299, -0.271, 20.317], [-0.887, 3.063, 20.308], [-4.097, 3.069, 20.317], [-5.705, 1.401, 21.984], [-8.912, 1.385, 21.967], [-2.491, 4.712, 21.962], [-5.691, -1.94, 21.981], [-8.905, -1.923, 21.992], [-2.493, 1.411, 21.99], [-7.293, 3.056, 23.614], [-0.89, -0.281, 23.6], [-4.103, -0.275, 23.6], [-7.318, -0.268, 23.618], [-0.902, 3.069, 23.636], [-4.088, 3.062, 23.634]]}}, {"contact_face": "(100)", "contact_strains_percent": [1.9, 0.9], "area_angstrom2": 89.7, "formula": "Ag32Mg40Si112", "electron_barrier_eV": 0.38, "hole_barrier_eV": 0.74, "interface_energy_J_per_m2": 0.72, "k_mesh": [4, 2, 1], "largest_force_eV_per_angstrom": 0.051, "relaxation_settled": true, "thickest_mixed_layer_angstrom": 0.0, "contact_atoms": 72, "contact_atoms_over_3.6_angstrom_from_the_semiconductors": 53, "structure_from_the_learned_potential": {"lattice_angstrom": [[0.0, 6.662, 0.0], [-13.463, -3.331, 0.0], [5.201, 2.656, 40.154]], "species": ["Mg", "Mg", "Mg", "Mg", "Mg", "Mg", "Mg", "Mg", "Ag", "Ag", "Ag", "Ag", "Ag", "Ag", "Ag", "Ag", "Mg", "Mg", "Mg", "Mg", "Mg", "Mg", "Mg", "Mg", "Si", "Si", "Si", "Si", "Si", "Si", "Si", "Si", "Si", "Si", "Si", "Si", "Si", "Si", "Si", "Si", "Si", "Si", "Si", "Si", "Si", "Si", "Si", "Si", "Si", "Si", "Si", "Si", "Si", "Si", "Si", "Si", "Si", "Si", "Si", "Si", "Si", "Si", "Si", "Si", "Si", "Si", "Si", "Si", "Si", "Si", "Si", "Si", "Si", "Si", "Si", "Si", "Si", "Si", "Si", "Si", "Si", "Si", "Si", "Si", "Si", "Si", "Si", "Si", "Si", "Si", "Si", "Si", "Si", "Si", "Si", "Si", "Si", "Si", "Si", "Si", "Si", "Si", "Si", "Si", "Si", "Si", "Si", "Si", "Si", "Si", "Si", "Si", "Si", "Si", "Si", "Si", "Si", "Si", "Si", "Si", "Si", "Si", "Si", "Si", "Si", "Si", "Si", "Si", "Si", "Si", "Si", "Si", "Si", "Si", "Si", "Si", "Mg", "Mg", "Mg", "Mg", "Mg", "Mg", "Mg", "Mg", "Ag", "Ag", "Ag", "Ag", "Ag", "Ag", "Ag", "Ag", "Mg", "Mg", "Mg", "Mg", "Mg", "Mg", "Mg", "Mg", "Ag", "Ag", "Ag", "Ag", "Ag", "Ag", "Ag", "Ag", "Mg", "Mg", "Mg", "Mg", "Mg", "Mg", "Mg", "Mg", "Ag", "Ag", "Ag", "Ag", "Ag", "Ag", "Ag", "Ag"], "cartesian_positions_angstrom": [[-8.784, 3.651, -16.859], [-12.147, 0.314, -16.858], [-8.768, 0.331, -16.856], [-12.167, -2.995, -16.848], [-5.405, 3.628, -16.839], [-2.057, 3.621, -16.835], [-5.388, 0.35, -16.825], [-2.062, 0.356, -16.816], [-0.352, 5.28, -15.308], [-7.125, -1.36, -15.309], [-3.736, 5.269, -15.297], [-10.429, 1.986, -15.288], [-10.504, -1.334, -15.268], [-7.072, 2.013, -15.21], [-0.384, 2.038, -15.149], [-3.731, 2.056, -15.052], [-2.051, 0.254, -13.672], [-5.405, 0.266, -13.664], [-12.182, 3.634, -13.655], [-8.737, 0.331, -13.629], [-8.844, 3.708, -13.601], [-12.077, 0.396, -13.573], [-5.485, 3.75, -13.538], [-2.014, 3.756, -13.521], [-3.833, 2.184, -11.602], [0.001, 2.189, -11.565], [-7.671, 2.192, -11.526], [-9.619, -1.132, -11.47], [-11.516, 2.203, -11.436], [-5.766, -1.127, -11.391], [-1.909, 5.537, -11.376], [-1.92, 3.278, -10.629], [-5.74, 3.281, -10.623], [-11.553, -0.038, -10.612], [-9.58, 3.301, -10.605], [-3.84, -0.008, -10.599], [-7.704, -0.022, -10.596], [-13.437, 3.316, -10.596], [-1.918, 3.319, -8.256], [-5.757, 3.324, -8.254], [-11.543, -0.002, -8.247], [-9.601, 3.334, -8.244], [-3.842, 0.019, -8.243], [-7.693, 0.012, -8.24], [-13.451, 3.348, -8.24], [-3.837, 4.447, -7.477], [-13.462, 1.118, -7.473], [-7.68, 4.446, -7.47], [-9.618, 1.112, -7.463], [-11.526, -2.22, -7.459], [-5.766, 1.112, -7.456], [-1.916, 1.11, -7.454], [-7.693, 4.442, -5.104], [-3.846, 4.442, -5.104], [-5.77, 1.11, -5.104], [0.0, 4.442, -5.104], [-1.923, 1.11, -5.104], [-9.616, 1.11, -5.104], [-11.539, -2.221, -5.104], [-5.77, -1.11, -4.318], [-1.923, 5.552, -4.318], [-3.846, 2.221, -4.318], [-11.539, 2.221, -4.318], [0.0, 2.221, -4.318], [-7.693, 2.221, -4.318], [-9.616, -1.11, -4.318], [-5.77, -1.11, -1.963], [-1.923, 5.552, -1.963], [-3.846, 2.221, -1.963], [-11.539, 2.221, -1.963], [0.0, 2.221, -1.963], [-7.693, 2.221, -1.963], [-9.616, -1.11, -1.963], [-3.846, 0.0, -1.178], [0.0, 6.662, -1.178], [-1.923, 3.331, -1.178], [-9.616, 3.331, -1.178], [-11.539, 0.0, -1.178], [-5.77, 3.331, -1.178], [-7.693, 0.0, -1.178], [-3.846, 0.0, 1.178], [0.0, 6.662, 1.178], [-1.923, 3.331, 1.178], [-9.616, 3.331, 1.178], [-11.539, 0.0, 1.178], [-5.77, 3.331, 1.178], [-7.693, 0.0, 1.178], [-1.923, 1.11, 1.963], [-11.539, -2.221, 1.963], [0.0, 4.442, 1.963], [-7.693, 4.442, 1.963], [-9.616, 1.11, 1.963], [-3.846, 4.442, 1.963], [-5.77, 1.11, 1.963], [-1.923, 1.11, 4.318], [-11.539, -2.221, 4.318], [0.0, 4.442, 4.318], [-7.693, 4.442, 4.318], [-9.616, 1.11, 4.318], [-3.846, 4.442, 4.318], [-5.77, 1.11, 4.318], [0.0, 2.221, 5.104], [-9.616, -1.11, 5.104], [-11.539, 2.221, 5.104], [-5.77, -1.11, 5.104], [-7.693, 2.221, 5.104], [-1.923, 5.552, 5.104], [-3.846, 2.221, 5.104], [-13.468, -1.11, 7.454], [-3.855, 2.216, 7.455], [-9.614, -1.116, 7.46], [-7.705, 2.22, 7.462], [-5.771, -1.116, 7.47], [-11.553, 2.211, 7.472], [-1.925, 5.543, 7.476], [-11.539, -0.018, 8.239], [-5.78, 3.318, 8.238], [-1.933, 3.311, 8.24], [-7.693, -0.0, 8.243], [-9.633, 3.329, 8.243], [-0.008, 0.011, 8.253], [-3.847, 0.004, 8.252], [-11.538, 0.02, 10.594], [-1.94, 3.344, 10.594], [-5.804, 3.356, 10.594], [-7.682, 0.035, 10.604], [-9.656, 3.37, 10.606], [-3.847, 0.052, 10.624], [-0.025, 0.054, 10.625], [-0.011, 4.458, 11.382], [-3.868, 4.458, 11.389], [-9.619, 1.132, 11.438], [-7.723, 4.464, 11.457], [-5.776, 1.142, 11.532], [-11.565, -2.19, 11.551], [-1.939, 1.148, 11.593], [-0.183, 6.23, 13.531], [-3.623, -0.43, 13.538], [-10.25, 2.921, 13.577], [-6.998, -0.398, 13.588], [-6.898, 2.987, 13.63], [-10.35, -0.332, 13.637], [-3.564, 3.044, 13.667], [-0.226, 3.048, 13.666], [-1.897, 1.262, 15.1], [-12.015, -2.049, 15.172], [-5.231, 1.288, 15.2], [-8.668, -2.016, 15.267], [-8.586, 1.318, 15.274], [-11.977, 1.349, 15.302], [-5.284, 4.675, 15.308], [-1.898, 4.697, 15.303], [-0.224, 2.958, 16.827], [-3.562, 2.962, 16.836], [-10.325, -0.357, 16.847], [-0.215, 6.342, 16.844], [-6.931, 2.978, 16.854], [-3.572, -0.325, 16.852], [-10.308, 2.991, 16.854], [-6.947, -0.344, 16.861], [-12.002, 1.315, 18.448], [-1.891, 4.647, 18.451], [-5.255, 4.647, 18.463], [-8.635, -2.013, 18.472], [-12.002, -2.011, 18.479], [-1.893, 1.321, 18.489], [-5.254, 1.319, 18.479], [-8.631, 1.316, 18.464], [-0.209, 6.314, 20.079], [-3.57, -0.352, 20.081], [-6.947, -0.353, 20.079], [-10.315, -0.352, 20.078], [-0.209, 2.982, 20.079], [-3.572, 2.985, 20.079], [-6.949, 2.986, 20.077], [-10.316, 2.985, 20.076], [-11.991, 1.313, 21.662], [-1.882, 4.645, 21.678], [-5.262, 4.648, 21.681], [-8.643, -2.014, 21.699], [-11.991, -2.013, 21.71], [-1.884, 1.319, 21.702], [-5.267, 1.316, 21.682], [-8.642, 1.314, 21.673]]}, "structure_relaxed_in_r2scan": {"lattice_angstrom": [[0.0, 6.662, 0.0], [-13.463, -3.331, 0.0], [5.217, 2.624, 39.998]], "species": ["Mg", "Mg", "Mg", "Mg", "Mg", "Mg", "Mg", "Mg", "Ag", "Ag", "Ag", "Ag", "Ag", "Ag", "Ag", "Ag", "Mg", "Mg", "Mg", "Mg", "Mg", "Mg", "Mg", "Mg", "Si", "Si", "Si", "Si", "Si", "Si", "Si", "Si", "Si", "Si", "Si", "Si", "Si", "Si", "Si", "Si", "Si", "Si", "Si", "Si", "Si", "Si", "Si", "Si", "Si", "Si", "Si", "Si", "Si", "Si", "Si", "Si", "Si", "Si", "Si", "Si", "Si", "Si", "Si", "Si", "Si", "Si", "Si", "Si", "Si", "Si", "Si", "Si", "Si", "Si", "Si", "Si", "Si", "Si", "Si", "Si", "Si", "Si", "Si", "Si", "Si", "Si", "Si", "Si", "Si", "Si", "Si", "Si", "Si", "Si", "Si", "Si", "Si", "Si", "Si", "Si", "Si", "Si", "Si", "Si", "Si", "Si", "Si", "Si", "Si", "Si", "Si", "Si", "Si", "Si", "Si", "Si", "Si", "Si", "Si", "Si", "Si", "Si", "Si", "Si", "Si", "Si", "Si", "Si", "Si", "Si", "Si", "Si", "Si", "Si", "Si", "Si", "Mg", "Mg", "Mg", "Mg", "Mg", "Mg", "Mg", "Mg", "Ag", "Ag", "Ag", "Ag", "Ag", "Ag", "Ag", "Ag", "Mg", "Mg", "Mg", "Mg", "Mg", "Mg", "Mg", "Mg", "Ag", "Ag", "Ag", "Ag", "Ag", "Ag", "Ag", "Ag", "Mg", "Mg", "Mg", "Mg", "Mg", "Mg", "Mg", "Mg", "Ag", "Ag", "Ag", "Ag", "Ag", "Ag", "Ag", "Ag"], "cartesian_positions_angstrom": [[-8.792, 3.677, -16.8], [-12.158, 0.335, -16.803], [-8.781, 0.346, -16.798], [-12.173, -2.973, -16.794], [-5.415, 3.652, -16.787], [-2.066, 3.643, -16.786], [-5.399, 0.367, -16.776], [-2.071, 0.376, -16.771], [-0.357, 5.304, -15.288], [-7.135, -1.339, -15.278], [-3.742, 5.293, -15.286], [-10.425, 2.003, -15.241], [-10.523, -1.314, -15.215], [-7.069, 2.029, -15.15], [-0.394, 2.048, -15.109], [-3.737, 2.066, -15.021], [-2.062, 0.256, -13.653], [-5.399, 0.265, -13.641], [-12.195, 3.639, -13.627], [-8.739, 0.336, -13.605], [-8.835, 3.726, -13.584], [-12.111, 0.41, -13.565], [-5.468, 3.772, -13.538], [-2.035, 3.771, -13.528], [-3.836, 2.168, -11.577], [0.007, 2.172, -11.544], [-7.682, 2.172, -11.517], [-9.609, -1.153, -11.456], [-11.529, 2.182, -11.423], [-5.762, -1.143, -11.378], [-1.914, 5.522, -11.368], [-1.919, 3.261, -10.636], [-5.753, 3.262, -10.636], [-11.543, -0.058, -10.622], [-9.593, 3.28, -10.616], [-3.84, -0.023, -10.593], [-7.698, -0.038, -10.6], [-13.444, 3.301, -10.598], [-1.92, 3.318, -8.261], [-5.763, 3.32, -8.261], [-11.539, -0.005, -8.255], [-9.609, 3.331, -8.252], [-3.843, 0.017, -8.241], [-7.691, 0.008, -8.243], [-13.456, 3.344, -8.242], [-3.842, 4.443, -7.479], [-13.462, 1.11, -7.476], [-7.685, 4.44, -7.472], [-9.617, 1.108, -7.465], [-11.531, -2.223, -7.461], [-5.769, 1.108, -7.456], [-1.918, 1.107, -7.454], [-7.693, 4.442, -5.104], [-3.846, 4.442, -5.104], [-5.77, 1.11, -5.104], [0.0, 4.442, -5.104], [-1.923, 1.11, -5.104], [-9.616, 1.11, -5.104], [-11.539, -2.221, -5.104], [-5.77, -1.11, -4.318], [-1.923, 5.552, -4.318], [-3.846, 2.221, -4.318], [-11.539, 2.221, -4.318], [0.0, 2.221, -4.318], [-7.693, 2.221, -4.318], [-9.616, -1.11, -4.318], [-5.77, -1.11, -1.963], [-1.923, 5.552, -1.963], [-3.846, 2.221, -1.963], [-11.539, 2.221, -1.963], [0.0, 2.221, -1.963], [-7.693, 2.221, -1.963], [-9.616, -1.11, -1.963], [-3.846, 0.0, -1.178], [0.0, 6.662, -1.178], [-1.923, 3.331, -1.178], [-9.616, 3.331, -1.178], [-11.539, 0.0, -1.178], [-5.77, 3.331, -1.178], [-7.693, 0.0, -1.178], [-3.846, 0.0, 1.178], [0.0, 6.662, 1.178], [-1.923, 3.331, 1.178], [-9.616, 3.331, 1.178], [-11.539, 0.0, 1.178], [-5.77, 3.331, 1.178], [-7.693, 0.0, 1.178], [-1.923, 1.11, 1.963], [-11.539, -2.221, 1.963], [0.0, 4.442, 1.963], [-7.693, 4.442, 1.963], [-9.616, 1.11, 1.963], [-3.846, 4.442, 1.963], [-5.77, 1.11, 1.963], [-1.923, 1.11, 4.318], [-11.539, -2.221, 4.318], [0.0, 4.442, 4.318], [-7.693, 4.442, 4.318], [-9.616, 1.11, 4.318], [-3.846, 4.442, 4.318], [-5.77, 1.11, 4.318], [0.0, 2.221, 5.104], [-9.616, -1.11, 5.104], [-11.539, 2.221, 5.104], [-5.77, -1.11, 5.104], [-7.693, 2.221, 5.104], [-1.923, 5.552, 5.104], [-3.846, 2.221, 5.104], [-13.466, -1.109, 7.457], [-3.852, 2.22, 7.458], [-9.616, -1.112, 7.463], [-7.702, 2.222, 7.465], [-5.771, -1.111, 7.475], [-11.548, 2.219, 7.477], [-1.926, 5.548, 7.482], [-11.542, -0.014, 8.244], [-5.776, 3.32, 8.246], [-1.929, 3.312, 8.248], [-7.696, -0.0, 8.254], [-9.624, 3.332, 8.257], [-0.006, 0.011, 8.267], [-3.848, 0.008, 8.266], [-11.54, 0.028, 10.601], [-1.935, 3.348, 10.605], [-5.793, 3.362, 10.605], [-7.692, 0.046, 10.62], [-9.639, 3.382, 10.626], [-3.853, 0.062, 10.643], [-0.016, 0.064, 10.646], [-0.01, 4.466, 11.383], [-3.86, 4.466, 11.389], [-9.627, 1.144, 11.438], [-7.705, 4.477, 11.458], [-5.784, 1.153, 11.527], [-11.549, -2.176, 11.543], [-1.936, 1.155, 11.586], [-0.181, 6.214, 13.55], [-3.605, -0.442, 13.555], [-10.266, 2.911, 13.586], [-6.983, -0.399, 13.594], [-6.895, 2.988, 13.63], [-10.355, -0.324, 13.632], [-3.56, 3.061, 13.668], [-0.223, 3.066, 13.667], [-1.891, 1.262, 15.055], [-12.017, -2.049, 15.147], [-5.221, 1.284, 15.174], [-8.673, -2.02, 15.242], [-8.577, 1.312, 15.259], [-11.97, 1.34, 15.31], [-5.287, 4.671, 15.306], [-1.895, 4.691, 15.314], [-0.225, 2.953, 16.808], [-3.558, 2.954, 16.814], [-10.32, -0.358, 16.826], [-0.216, 6.337, 16.822], [-6.929, 2.969, 16.831], [-3.566, -0.328, 16.828], [-10.306, 2.983, 16.832], [-6.942, -0.346, 16.837], [-12.007, 1.308, 18.421], [-1.89, 4.639, 18.427], [-5.247, 4.638, 18.432], [-8.629, -2.022, 18.435], [-11.997, -2.015, 18.438], [-1.886, 1.318, 18.453], [-5.246, 1.318, 18.442], [-8.628, 1.313, 18.432], [-0.207, 6.308, 20.025], [-3.569, -0.356, 20.027], [-6.945, -0.358, 20.023], [-10.312, -0.357, 20.02], [-0.206, 2.976, 20.025], [-3.568, 2.979, 20.028], [-6.942, 2.978, 20.024], [-10.312, 2.976, 20.02], [-11.988, 1.303, 21.595], [-1.879, 4.636, 21.612], [-5.257, 4.644, 21.61], [-8.639, -2.018, 21.618], [-11.981, -2.019, 21.622], [-1.871, 1.312, 21.624], [-5.26, 1.304, 21.61], [-8.636, 1.302, 21.602]]}}], "notes_on_the_results": {"notes": ["the search could add or remove atoms at the chemical potentials given, as if from a reservoir, and the interface energy includes what that gained; had the two crystals been their only source, with pure elements left over, the same cells would give 0.75 J/m², or less if those elements reacted in turn"]}, "run_times": ["structure search with the learned potential PET-MAD, 8 runs (91 to 184 atoms): 444 to 1,004 s each on 16 vCPUs (AMD EPYC).", "r²SCAN relaxation in our DFT code, 4 runs (128 to 184 atoms): 67 to 126 s each on 16 vCPUs (AMD EPYC, Intel Xeon).", "r²SCAN single point in our DFT code (128 atoms): 301 s on 16 vCPUs (AMD EPYC).", "r²SCAN single point in our DFT code, 3 runs (134 to 184 atoms): 119 to 145 s each on 16 vCPUs (AMD EPYC, Intel Xeon)."]}